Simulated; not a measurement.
{"formula": "Ba8Bi5Sb", "space_group": "I-4", "property": "orbital make-up of the electronic states", "method": {"name": "r²SCAN+rVV10, with Löwdin's projections of the states", "program": "our DFT code", "known_error": "In our tests on 61 crystals, our DFT code and VASP agreed within 0.05 eV on a centre and 1 point on a share nine times in ten, but another choice of orbitals often changes a share by 10 to 60% of itself, and typically moves a centre by 0.1 eV, or by 0.3 for an early metal's d and 0.7 for a metal's p."}, "notes": ["Our DFT code projects the states on free atoms' orbitals, made orthogonal by Löwdin's method, and our own script averages over energy, so counts and shares are approximate.", "A shell's centre is the mean energy of the middle 80% of its filled states, over all its element's atoms, and its marks are the means around their 10% and 90% points. Its count includes its share of the bonds, so a formally empty shell has one too.", "Energies are from the Fermi level, and states are counted down to −17 eV. A shell may have gaps between its marks, so its centre is a mean and needn't be a level. Weight in a distant band can pull a mark far out, and the centre too.", "Densities of states are of both spins, and are converged to about 5%, except beside narrow peaks and in dips. Those at the Fermi level are averaged over about 0.1 eV, so beside a steep edge they take in its tail.", "The rest of the states lies in shells that aren't named, such as most elements' outer s, or in no orbital, as between the atoms. Most metals' empty p shells aren't projected on, so their neighbours' counts and shares take in part of that weight.", "The empty d shell of Ba is projected on for the shares, and not for the counts.", "The d shell of Ba is wide enough to take in part of the neighbours' states, so its weight at the Fermi level can be too high.", "These states are calculated without spin–orbit coupling, which would split Ba 5p, Bi 6p and Sb 5p."], "caution": "The crystal's structure or ground state is in some doubt; see the notes after the results.", "structure": {"cell": {"a": 10.566, "c": 10.569}, "sites": [["Ba", "8g", 0.0728, 0.1796, 0.3015], ["Ba", "8g", 0.073, 0.325, 0.9511], ["Bi", "2a", 0, 0, 0], ["Bi", "8g", 0.1242, 0.2501, 0.6262], ["Sb", "2c", 0, 0.5, 0.25]], "relaxed_in": "r²SCAN+rVV10", "starting_structure": "a calculated one from the Alexandria database"}, "values": {"filled_shells": {"Ba 5p": {"electrons_per_atom": 6.0, "centre_eV": -13.33, "lower_mark_eV": -13.6, "upper_mark_eV": -13.1}, "Bi 6s": {"electrons_per_atom": 1.8, "centre_eV": -9.38, "lower_mark_eV": -9.9, "upper_mark_eV": -9.3}, "Bi 6p": {"electrons_per_atom": 4.8, "centre_eV": -0.8, "lower_mark_eV": -1.7, "upper_mark_eV": -0.2}, "Sb 5s": {"electrons_per_atom": 1.8, "centre_eV": -7.68, "lower_mark_eV": -7.7, "upper_mark_eV": -7.7}, "Sb 5p": {"electrons_per_atom": 4.8, "centre_eV": -0.83, "lower_mark_eV": -1.7, "upper_mark_eV": -0.2}}, "states_at_the_fermi_level_per_eV_per_atom": 1.05, "mean_states_per_eV_per_atom_in_ranges_from_the_fermi_level": {"−1.5 to 0 eV": 1.33, "−0.3 to 0 eV": 1.35, "0 to 0.3 eV": 0.46, "0 to 1.5 eV": 0.098}, "shares_at_the_fermi_level_percent": {"Bi 6p": 65, "Ba 5d": 21, "Sb 5p": 9, "the rest": 4}, "states_at_the_fermi_level_per_eV_per_atom_of_its_element": {"Ba 5d": 0.39, "Bi 6s": 0.009, "Bi 6p": 1.92, "Sb 5s": 0.011, "Sb 5p": 1.32}}, "ground_state": {"method": "r²SCAN+rVV10", "program": "our DFT code", "energy_above_hull_meV_per_atom": 23, "magnetic_order": "none"}, "notes_on_the_results": {"notes": ["Within 1.5 eV of the Fermi level the density of states, per eV and atom and averaged over about 0.1 eV, is highest (2.03) at −0.85 eV. It stays above half of that from −1.13 to +0.03 eV. Unaveraged, it is under 0.002, as in a gap or a very light band, from about +0.49 to +1.54 eV.", "The remaining notes are on the crystal's structure and ground state.", "The ground state's Fermi level lies about 0.5 eV below a gap of about 1.1 eV, with 2 holes between them for every 14 atoms.", "Spin–orbit coupling takes the ground state's density of states at the Fermi level from 1.05 to 0.56 per eV per atom. So large a change may come from a sharp peak, and is then unreliable."]}, "run_times": {"this_property": ["Our DFT code, r²SCAN+rVV10 single point with density of states, 2 runs (14 atoms, 5×5×5 k-mesh, 9×9×9 k-mesh for the density of states): 99 s to 2.0 min each on 16 vCPUs (AMD EPYC).", "Of these, the runs added for the analysis of the shells (methods run: r²SCAN+rVV10) used 26 vCPU-minutes.", "Of these, the runs added for the analysis of the Fermi level (methods run: r²SCAN+rVV10) used 31 vCPU-minutes.", "A calculation may also rest on runs that weren't added for it."]}}